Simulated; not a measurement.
{"formula": "VO(TeO3)", "space_group": "P2_1/c", "property": "surface energy and band edges", "of": {"face": "(0 0 1)", "termination": "O, with OTe at 0.48 Å beneath it as cut"}, "method": {"name": "r²SCAN+U (U = 1 eV on V) on a slab, with HSE06 for the band edges that are marked so", "program": "dft", "known_error": "Magnets with a gap are untested, and on ten faces of other crystals ionisation energies were on average 0.8 eV too low in r²SCAN and 0.4 eV off in HSE06, and up to 1.7 and 1.1 too low. No slab in those tests had a U."}, "notes": ["The slab was started in the crystal's magnetic order, and no other was tried at the face.", "The band edges are the crystal's own, and leave out the face's states in the gap.", "The moments are sizes, for each element's outermost atoms, however deep those lie. Each is within a sphere whose radius is about 0.4 of its atom's shortest bond, so a change in that bond at the face changes the value by that alone.", "The cut breaks 7.9 Te–O (1.90 Å) bonds per nm², for the two new faces together.", "The slab is bare and stoichiometric. A learned potential (PET-OMat) chose its cut and starting positions, from which r²SCAN+U relaxed it, with its middle held. A reconstruction may have been missed.", "The values leave out spin–orbit coupling.", "The remaining notes are on the crystal's structure and ground state.", "r²SCAN+U can choose the wrong magnetic order, or give one to a crystal that really has none.", "A U can give moments to a compound with one d electron that really has none, as it does the metal SrVO₃, and VO₂, whose ions really pair."], "caution": "Some of these results are doubtful; see the notes after them.", "structure": {"cell": {"a": 5.114, "b": 4.944, "c": 12.675, "beta": 106}, "sites": [["V", "4e", 0.1182, 0.2237, 0.067], ["Te", "4e", 0.3223, 0.195, 0.3341], ["O", "4e", 0.0723, 0.0769, 0.2019], ["O", "4e", 0.126, 0.0491, 0.4304], ["O", "4e", 0.2391, 0.548, 0.5142], ["O", "4e", 0.4456, 0.1121, 0.6597]], "relaxed_in": "r²SCAN+U (U = 1 eV on V)", "starting_structure": "a calculated one from the Materials Project", "slab": {"atoms": 48, "thickness_A": 24.4, "surface_cell": {"a": 4.94, "b": 5.11, "gamma": 90.0}}}, "values": {"surface_energy_J_per_m2": 0.53, "ionisation_energy_eV": 5.68, "electron_affinity_eV": 4.35, "ionisation_energy_hse06_eV": 6.51, "electron_affinity_hse06_eV": 3.89, "gap_at_face_eV": 1.21, "empty_surface_states_below_conduction_bottom_eV": 0.12, "tensile_surface_stress_averaged_over_directions_N_per_m": 1.3, "outer_atoms_move_out_from_slab_middle_A": {"O": -0.03}, "moment_within_spheres_of_topmost_atoms_μB": {"V": 0.7}, "their_moment_within_spheres_in_the_crystal_μB": {"V": 0.76}}, "ground_state": {"method": "r²SCAN+U", "program": "dft", "energy_above_hull_meV_per_atom": 0, "magnetic_order": "ferromagnetic"}, "notes_on_the_results": {"notes": ["In HSE06 the crystal and the slab may have their open shells in different states, so its band edges are less sure.", "In the slab's middle, the orbitals that have a U started from the crystal's own filling. Near its faces they went on from a thinner slab's, which had started from that too. The free atoms were slightly shaken. Some or all of the outer V ions ended in another filling than the crystal's. The outer ions' other fillings weren't searched, and one may lie lower.", "The remaining notes are on the crystal's structure and ground state.", "Another structure of this formula, a measured one (COD 1530411) in space group P2_1/c too but with its atoms arranged differently, lies 10 meV per atom above the crystal.", "The gap depends on the magnetic order: on the k-points of the final runs in r²SCAN+U, an order with opposed spins at +1.2 meV per V has a gap about 0.4 eV wider than the given order's."]}, "run_times": {"this_property": ["The learned potential PET-OMat, first guess at the structure, which DFT may not use (24 atoms): 16 s on 4 vCPUs (AMD EPYC).", "The learned potential PET-OMat, screening and relaxations of candidate slabs, 4 runs: from 2.5 min (at most 96 atoms, 1 face) to 5.6 min (at most 200 atoms, 1 face) on 16 vCPUs, summing to 16 min.", "r²SCAN+U relaxation in a fixed cell, 10 runs (spin-polarised): from 36 s (24 atoms, 40 k-points, 6 steps) to 14 min (120 atoms, 10 k-points, cell with vacuum, 8 steps) on 16 vCPUs (AMD EPYC), summing to 44 min.", "r²SCAN+U single point, 13 runs (spin-polarised): from 10 s (24 atoms, 50 k-points) to 7.7 min (120 atoms, 18 k-points, cell with vacuum) on 16 vCPUs (AMD EPYC), summing to 19 min.", "r²SCAN+U single point with band energies, 2 runs (spin-polarised, cell with vacuum): 2.5 min (48 atoms, 20 k-points, bands at 38 k-points) and 12 min (120 atoms, 18 k-points, bands at 22 k-points) on 16 vCPUs (AMD EPYC).", "r²SCAN+U single point with band energies (24 atoms, 24 k-points, bands at 1 k-point, spin-polarised): 36 s on 4 vCPUs (AMD EPYC).", "HSE06 single point with band energies (24 atoms, 24 k-points, bands at 3 k-points, spin-polarised): 78 s on 16 vCPUs (AMD EPYC).", "HSE06 single point (24 atoms, 9 k-points, spin-polarised, cell with vacuum): 8.1 min on 16 vCPUs (AMD EPYC).", "HSE06 single point (72 atoms, 8 k-points, spin-polarised, cell with vacuum): 6.7 h on 32 vCPUs (AMD EPYC).", "Together these used 243 vCPU-hours.", "These runs were for 4 cuts of its faces together."]}}